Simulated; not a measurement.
{"formula": "MgHgSe2", "space_group": "C2/m", "property": "refractive index and optical absorption", "method": {"name": "r²SCAN+rVV10 by independent particles, moved to HSE06's gap, without excitons, local fields, phonons or spin–orbit coupling", "program": "dft", "known_error": "In our tests on 54 crystals with direct gaps over 1.2 eV, it missed the refractive index measured below the gap by 3% on average, while Abbe numbers were about a quarter too high, and absorption near the edge was often only half the measured."}, "notes": ["If p, d or f levels of Hg form a band edge, spin–orbit coupling mixes them, which can shrink the spread between polarisations.", "The onsets share the error of HSE06's gap. In our tests on 150 semiconductors to which it gave 1 to 4 eV, HSE06 missed the measured gap by 0.3 eV on average, and was up to about 1 eV too narrow in ionic ones.", "The remaining notes are on the crystal's structure and ground state.", "Without spin–orbit coupling, a narrow gap in r²SCAN+rVV10 of a compound of Sb, Te, Hg or Tl can be too wide as well as too narrow."], "caution": "The crystal's structure or ground state is in some doubt; see the notes after the results.", "structure": {"cell": {"a": 7.319, "b": 3.928, "c": 6.783, "beta": 85.23}, "sites": [["Mg", "2a", 0, 0, 0], ["Hg", "2d", 0, 0.5, 0.5], ["Se", "4i", 0.32, 0, 0.2079]], "relaxed_in": "r²SCAN+rVV10", "starting_structure": "a calculated one from the Alexandria database"}, "values": {"refractive_index_at_long_wavelengths": 2.7, "electronic_permittivity": 7.3, "refractive_index_at_589_nm": 3.05, "refractive_index_at_589_nm_by_polarisation": {"along b": 2.69, "at 30° from a": 2.74, "at 25° from c": 3.62}, "birefringence_at_long_wavelengths": 0.803, "birefringence_at_589_nm": 0.934, "abbe_number": null, "onset_of_direct_absorption_at_1_per_μm_eV": 2.19, "onset_above_band_gap_eV": 0.46, "onset_of_direct_absorption_at_10_per_μm_eV": 3.06, "direct_absorption_at_589_nm_per_μm": 0, "efficiency_of_an_ideal_solar_cell_0.5_μm_thick_by_direct_absorption_percent": 14.0}, "ground_state": {"method": "r²SCAN+rVV10", "program": "dft", "energy_above_hull_meV_per_atom": 75, "magnetic_order": "none"}, "notes_on_the_results": {"notes": ["Every transition is moved up by 0.44 eV, which makes the least direct gap 2.13 eV, as in HSE06. The band gap in HSE06 is 1.73 eV, and without phonons nothing is absorbed between the two.", "The transition across r²SCAN+rVV10's least direct gap, at Γ, is allowed: its Kane energy 2|p|²/m is 1.91 eV, as a mean over polarisations.", "Some polarisation reaches 1 per μm at 2.14 eV, and at 2.47 eV all of them do, a spread of 0.33 eV. The first polarisation lies along b and the last at 19° from a, 90° apart.", "Up to 9 eV, the mean ε₂, smoothed by 0.1 eV, has a peak of 12 at 4.1 eV.", "The mean index rises by 0.2544 from 656 to 486 nm, for an Abbe number of 8.1, which doesn't count, since the crystal absorbs at or near those wavelengths.", "Sunlight (AM1.5G) offers 21.7 mA/cm² above the band gap of 1.73 eV, of which a film 500 nm thick on a mirror, with no reflection at its front, absorbs 10.8 by direct transitions. With only the radiative loss of a perfect absorber with that gap, a film's efficiency would be 14.0%. With so indirect a gap a real film also absorbs with a phonon's help, as silicon does, and could be far more efficient.", "Spin–orbit coupling, which is left out, narrows the band gap by 0.05 eV, but hardly changes the least direct one. The absorption at 589 nm could then be much stronger.", "The remaining notes are on the crystal's structure and ground state.", "The crystal's relaxation moved far from the starting structure.", "Another structure of this formula, one from Alexandria in space group Pmn2_1, lies 40 meV per atom below the crystal."]}, "run_times": {"this_property": ["HSE06 single point with band energies, 2 runs (4 atoms, 192 k-points): 12 s (bands at 6 k-points) and 13 s (bands at 1 k-point) on 16 vCPUs (AMD EPYC).", "r²SCAN+rVV10 single point with independent-particle optics (4 atoms, 160 k-points, 40-point k-mesh for the optics, 50 bands, k·p interpolation between the k-points): 29 s on 4 vCPUs (AMD EPYC).", "r²SCAN+rVV10 single point with independent-particle optics (4 atoms, 160 k-points, 1 k-point for the optics, 8 empty bands): 13 s on 4 vCPUs (AMD EPYC).", "Together these used 9.5 vCPU-minutes."]}}